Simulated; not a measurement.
{"step": "AlHF* → AlF* + H*", "face": "RuAl(100)", "about": "Part of a network of reactions for the thermal atomic layer deposition of RuAl on itself. The slab was cut from the crystal at rev-vdW-DF2's lattice (a = 2.993 Å), and is 8.8 Å thick, with its lowest 57% of atoms held and Al outermost. In rev-vdW-DF2 it had the lowest surface energy of 8 endings of 5 low-index faces that aren't polar, each in its smallest cell, at chemical potentials midway between those of the film's equilibria with its two neighbouring solids. In rev-vdW-DF2's tests of this slab with Cl, CO and an adatom, a finer k-mesh than the energies' moved an energy of adsorption by up to 0.02 eV (0.9%), a wider cell (where the site was the same) by 0.02 eV (0.9%), and more held layers by 0.02 eV (1.2%), where the percentages are of those energies' mean size.", "method": "Plane-wave PAW DFT in our DFT code. rev-vdW-DF2 made the structures and vibrations, from starts that learned potentials proposed, and r²SCAN+rVV10, optB88-vdW and RPBE are single points on those structures. optB88-vdW is close kin to rev-vdW-DF2, so their agreement shows little, and RPBE has no dispersion, so it binds large fragments too weakly. A star marks what is adsorbed. Each fragment is alone in its cell on a clean face, where a film that grows is crowded and rough. Energies are electronic, with no zero-point energy unless they say so. The slab is Al48Ru36, with its lowest 48 atoms held, in a cell of 1.07 nm² by 25 Å, with a dipole correction. Its k-mesh is 2×2 shifted for structures and 3×3 for energies, which are extrapolated from a Gaussian smearing of 0.2 eV. Each energy had a search for lower electronic states. rev-vdW-DF2's also tested for a magnet, and the other methods have spin only where it found one. Wavenumbers are with the slab held still, so by the reduced mass the stretch of a bond to one of its atoms is too low, by up to about half where that atom is much the lighter. Reactants and products are each at their lowest found, and apart, from runs that aren't among those timed here. Atoms count as bonded within 1.22 times the sum of their covalent radii plus 0.1 Å, and hollows of different stacking aren't told apart.", "search": "The learned potential PET-MAD began 18 scans and 40 guesses with the bonds half made, and refined the lowest, which it also tried at 24 other places. Another learned potential climbed from 32 copies of the lowest tops. DFT tried 3 of the lowest paths, and a lower one may exist. Moves between sites and conformers are taken to be faster than the step. One calculator jumped between all these structures, which is the likely cause of any warning on its trajectory's energy.", "known_errors": ["Against 15 barriers of small molecules on Ru, Rh, Ir and NiAl, derived from measurements (three are those of functionals that match molecular beams, one of them RPBE), the mean absolute error was 0.41 eV (46% of the mean size) in rev-vdW-DF2, 0.50 (55%) in r²SCAN+rVV10, 0.35 (39%) in optB88-vdW and 0.16 (18%) in RPBE. On average rev-vdW-DF2 put the 7 from the gas 0.56 eV (77%) too low, the 5 splittings on the surface 0.29 eV (31%) too low and the 3 recombinations 0.28 eV (22%) too high. In rev-vdW-DF2, 29 differences between them of over 0.2 eV (0.87 on average) were 58% off, and 86% had the right sign. So rev-vdW-DF2 missed our pass mark (0.2 eV and 25%, with differences under 50% off and 85% right in sign). RPBE met it. Trends between faces are barely tested. No measured case had a halogen, a precursor or a large ligand, or was on Mo or a silicide.", "In all 26 whole reactions that were checked against tabulated enthalpies (of metal halides, carbonyls and RuO₄), all four methods put the way from the gaseous precursor to the film too far uphill, by a mean 1.6 to 1.9 eV a molecule (47% to 57% of the mean size). Their spread doesn't show this error, and how it's shared among the steps is unknown.", "A random 162 steps were searched again on PET-MAD alone, about three times as hard and from another seed. In rev-vdW-DF2 its top was over 0.1 eV lower (about 14% of a typical barrier) in 24, and that much higher in 11. Only 10 of the lower ones were converged saddles that lead to the products, and those were at most 0.5 eV lower.", "As a test of the program alone, VASP made r²SCAN+rVV10 single points on the same structures for 1099 steps of smaller fragments without spin. Its barriers differed from our DFT code's by a mean 0.004 eV (0.6% of their mean size), and by at most 0.03."], "outcome": "The top is a saddle that was converged on DFT's forces, with a negative curvature along its mode. DFT relaxations from its two sides gave the structures before and after it. Those could stop at 0.05 eV/Å, so either may be a shelf and no true minimum.", "top_above_the_reactants_eV": {"rev-vdW-DF2": 0.78, "r²SCAN+rVV10": 1.06, "optB88-vdW": 0.7, "RPBE": 0.79, "range": "0.36 eV, 43% of their mean size (0.36 eV without RPBE)"}, "reaction_energy_eV": {"rev-vdW-DF2": 0.6, "r²SCAN+rVV10": 0.84, "optB88-vdW": 0.56, "RPBE": 0.53, "range": "0.31 eV, 49% of their mean size (0.28 eV without RPBE)", "signs": "agree"}, "rates": {"about": "By transition-state theory, at kT/h over the highest in free energy of the top and the two sides, with no tunnelling, diffusion or count of equivalent paths. Where two fragments meet, a constant is per site, and is to be multiplied by both coverages. The adsorbate's atoms vibrate harmonically on a rigid slab, with imaginary modes and those under 50 cm⁻¹ raised to that, which understates the entropy of what is loosely bound.", "°C": [200, 300, 400], "forward": {"rev-vdW-DF2_zero_point_change_to_the_top_eV": -0.04, "rev-vdW-DF2_prefactor_over_the_top_at_300_°C_per_s": "8.1e+12", "log10_rate_constant_per_s": {"rev-vdW-DF2": [5.0, 6.4, 7.4], "r²SCAN+rVV10": [2.0, 3.9, 5.3], "optB88-vdW": [5.8, 7.1, 8.0], "RPBE": [4.9, 6.3, 7.3], "range": [3.8, 3.2, 2.7], "range_without_RPBE": [3.8, 3.2, 2.7]}}, "backward": {"rev-vdW-DF2_zero_point_change_to_the_top_eV": -0.01, "rev-vdW-DF2_prefactor_over_the_top_at_300_°C_per_s": "2.3e+12", "log10_rate_constant_per_s": {"rev-vdW-DF2": [10.6, 10.9, 11.1], "r²SCAN+rVV10": [10.1, 10.5, 10.8], "optB88-vdW": [10.9, 11.1, 11.3], "RPBE": [9.6, 10.1, 10.4], "range": [1.3, 1.0, 0.9], "range_without_RPBE": [0.8, 0.6, 0.5]}}}, "in_rev-vdW-DF2": {"apart": {"AlHF*": "Al to 4 Al and 1 Ru; F to 1 Al; H to 1 Al", "AlF*": "Al to 4 Al; F to 1 Al", "H*": "H to 1 Al"}, "along_the_path": {"before": {"eV_against_the_top_on_the_structures_mesh": -0.42, "parting_Al1–H3_Å": 1.78, "bonded": "Al to 3 Al; F to 1 Al; H to 1 Al"}, "top": {"eV_against_the_top_on_the_structures_mesh": 0.0, "parting_Al1–H3_Å": 3.49, "bonded": "Al to 2 Al; F to 1 Al; H to 1 Al"}, "after": {"eV_against_the_top_on_the_structures_mesh": -0.11, "parting_Al1–H3_Å": 4.57, "bonded": "Al to 4 Al; F to 1 Al; H to 1 Al"}}, "at_the_top": {"bonds_to_the_slab_Å": {"Al1–Al(s)": [2.71, 3.04], "F2–Al(s)": [1.89], "H3–Al(s)": [1.63]}, "own_bonds_Å": {"Al1–F2": 1.86}, "bader_charge_e": -1.21, "bader_charges_e": {"Al1": 0.57, "F2": -1.0, "H3": -0.77}, "work_function_eV": {"clean": 3.36, "with_it": 3.85}, "largest_move_of_a_slab_atom_Å": 0.3, "wavenumbers_cm-1": "54i 117 130 165 298 430 488 509 1664", "structure_Å": "Al1 0.00 0.00 2.44; F2 1.31 -1.23 2.00; H3 -2.72 -2.13 1.93; Al(s) -1.15 0.34 0.01; Al(s) 1.40 -1.35 0.11; Al(s) -2.74 -2.15 0.30"}}, "run_times": ["a search for a fragment's poses with the learned potential PET-MAD (87 atoms): 97 s on 16 vCPUs (AMD EPYC).", "a search for a step's saddles with the learned potential PET-MAD (87 atoms): 725 s on 16 vCPUs (Intel Xeon).", "rev-vdW-DF2 search for a saddle and its ends in our DFT code, with the learned potential PET-MAD choosing the steps, 2 runs (87 atoms): 567 to 920 s each on 16 vCPUs (AMD EPYC, Intel Xeon).", "rev-vdW-DF2 relaxation of a slab in our DFT code (84 atoms): 28 s on 16 vCPUs (AMD EPYC).", "rev-vdW-DF2 single point on a slab in our DFT code, with a search for lower electronic states, 3 runs (84 to 87 atoms): 19 to 218 s each on 16 vCPUs (AMD EPYC).", "r²SCAN+rVV10 single point on a slab in our DFT code, with a search for lower electronic states, 2 runs (84 to 87 atoms): 89 to 180 s each on 16 vCPUs (AMD EPYC, Intel Xeon).", "optB88-vdW single point on a slab in our DFT code, with a search for lower electronic states, 2 runs (84 to 87 atoms): 42 to 50 s each on 16 vCPUs (AMD EPYC, Intel Xeon).", "RPBE single point on a slab in our DFT code, with a search for lower electronic states, 2 runs (84 to 87 atoms): 21 to 35 s each on 16 vCPUs (AMD EPYC).", "searches for saddles and their ends with a learned potential, and not DFT (87 atoms): 22 s on one shared H100.", "rev-vdW-DF2 force constants of an adsorbate by finite differences in our DFT code (87 atoms): 163 s on 16 vCPUs (AMD EPYC)."]}